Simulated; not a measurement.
{"formula": "SrSn(AsO4)2", "space_group": "C2/m", "property": "Mössbauer parameters", "of": {"nucleus": "119Sn"}, "method": {"name": "r²SCAN", "program": "dft", "known_error": "In our tests its isomer shifts missed 27 measured ones by 0.12 mm/s on average, and its splittings were typically a quarter off, and too large for tin(II)."}, "notes": ["The parameters are for atoms at rest. Velocities are for the γ ray of 23.87 keV. The splitting has the sign of eQVzz, for the excited level's tabulated quadrupole moment Q of −132 mb (Stone, IAEA, INDC(NDS)-0833, 2021).", "The isomer shift is against CaSnO₃ or SnO₂, from the density at the nucleus by a straight line that is fitted to the measured shifts of 27 sites. How well it ranks similar crystals hasn't been tested.", "Spin–orbit coupling is left out, which can move the gradients at and beside Sn. In our tests it moved some heavy elements' by next to nothing, and Bi's in Bi₂Se₃ by over half.", "The remaining notes are on the crystal's structure and ground state.", "The gap in r²SCAN is typically 20 to 30% too narrow, by our tests."], "structure": {"cell": {"a": 8.182, "b": 5.52, "c": 7.607, "beta": 93.35}, "sites": [["Sr", "2a", 0, 0, 0], ["Sn", "2c", 0, 0, 0.5], ["As", "4i", 0.3707, 0, 0.7181], ["O", "4i", 0.2455, 0, 0.5344], ["O", "4i", 0.2979, 0, 0.916], ["O", "8j", 0.0098, 0.2471, 0.296]], "relaxed_in": "r²SCAN", "starting_structure": "a calculated one, made by putting other elements into a structure from the Materials Project or the Crystallography Open Database and relaxing it with the learned potential PET-OMat"}, "values": {"sites": {"Sn": {"isomer_shift_mm_per_s": -0.05, "quadrupole_splitting_mm_per_s": 0.51, "Vzz_1e21_V_per_m2": -6.08, "asymmetry": 0.19, "Vzz_axis": "towards a neighbouring O"}}}, "ground_state": {"method": "r²SCAN", "program": "dft", "energy_above_hull_meV_per_atom": 15, "magnetic_order": "none"}, "notes_on_the_results": {"notes": ["By Löwdin's projections, Sn's valence shell holds 0.78 s and 1.40 p electrons, of which the p orbital along the axis of Vzz holds 0.47 electrons, and the two across it 0.47 each on average. These counts move charge from anions to cations, so they compare only between sites with like neighbours, and to about 0.03 electron. In our tests an imbalance of under 0.2 electron followed the gradient poorly. In a few test crystals an s electron was worth about +3.6 mm/s of shift, and a p electron −0.4."]}, "run_times": {"this_property": ["r²SCAN single point with electric field gradients (12 atoms, 240 k-points): 14 s on 4 vCPUs (AMD EPYC).", "r²SCAN single point (12 atoms, 240 k-points): 20 s on 4 vCPUs (AMD EPYC).", "Together these used 2.3 vCPU-minutes."]}}